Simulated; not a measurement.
{"formula": "MgGa2Te3Se", "space_group": "P1", "property": "electric field gradients and quadrupole couplings", "method": {"name": "r²SCAN+rVV10", "program": "dft", "known_error": "In our tests on 74 crystals, 83 quadrupole couplings of various elements lay typically 10% from the measured ones, and within 25% four times in five, though small ones can be far off."}, "notes": ["The gradients are for atoms at rest. Vzz is the tensor's principal value of largest size. A coupling is the size of eQVzz/h, for the isotope's tabulated quadrupole moment Q (Stone, IAEA, INDC(NDS)-0833, 2021). A site's number counts its element's sites in the structure's order.", "Spin–orbit coupling is left out, which can move the gradients at and beside Te. In our tests it moved some heavy elements' by next to nothing, and Bi's in Bi₂Se₃ by over half.", "The remaining notes are on the crystal's structure and ground state.", "The gap in r²SCAN+rVV10 is typically 20 to 30% too narrow, by our tests.", "With spin–orbit coupling a gap in r²SCAN+rVV10 is usually too narrow, so it needn't be nearer the real one than the gap without."], "caution": "Some of these results are doubtful; see the notes after them.", "values": {"sites": {"Mg": {"Vzz_1e21_V_per_m2": -0.5, "asymmetry": 0.87, "isotope": "25Mg", "quadrupole_coupling_size_MHz": 2.39, "highest_NQR_line_MHz": 0.646}, "Ga1": {"Vzz_1e21_V_per_m2": 0.57, "asymmetry": 0.12, "Vzz_axis": "at 36° to its shortest bond (to Se)", "isotope": "69Ga", "quadrupole_coupling_size_MHz": 2.38, "highest_NQR_line_MHz": 1.19}, "Ga2": {"Vzz_1e21_V_per_m2": 0.98, "asymmetry": 0.61, "Vzz_axis": "at 66° to its shortest bond (to Se)", "isotope": "69Ga", "quadrupole_coupling_size_MHz": 4.06, "highest_NQR_line_MHz": 2.15}, "Te1": {"Vzz_1e21_V_per_m2": -33.2, "asymmetry": 0.68}, "Te2": {"Vzz_1e21_V_per_m2": -33.4, "asymmetry": 0.7}, "Te3": {"Vzz_1e21_V_per_m2": -32.2, "asymmetry": 0.73}, "Se": {"Vzz_1e21_V_per_m2": -21.0, "asymmetry": 0.79}}}, "structure": {"cell": {"a": 6.035, "b": 6.106, "c": 7.112, "alpha": 115.06, "beta": 113.86, "gamma": 91.01}, "sites": [["Mg", "1a", 0, 0, 0], ["Ga", "1a", 0.5273, 0.5286, 0.0087], ["Ga", "1a", 0.7612, 0.2862, 0.5197], ["Te", "1a", 0.1496, 0.1425, 0.7354], ["Te", "1a", 0.4024, 0.8855, 0.2875], ["Te", "1a", 0.9106, 0.4336, 0.2848], ["Se", "1a", 0.621, 0.6266, 0.7463]], "relaxed_in": "r²SCAN+rVV10", "starting_structure": "a calculated one from the Open Quantum Materials Database"}, "ground_state": {"method": "r²SCAN+rVV10", "program": "dft", "energy_above_hull_meV_per_atom": 43, "magnetic_order": "none"}, "notes_on_the_results": {"notes": ["By Löwdin's projections, Ga1's p orbital along the axis of Vzz holds 0.62 electrons, and the two across it 0.63 each on average; Ga2's p orbital along the axis of Vzz holds 0.64 electrons, and the two across it 0.62 each on average. These counts move charge from anions to cations, so they compare only between sites with like neighbours, and to about 0.03 electron. In our tests an imbalance of under 0.2 electron followed the gradient poorly.", "Where the asymmetry is near 1, Vzz's sign and axis say little."]}, "run_times": {"this_property": ["r²SCAN+rVV10 single point with electric field gradients (7 atoms, 180 k-points): 13 s on 16 vCPUs (AMD EPYC).", "r²SCAN+rVV10 single point (7 atoms, 180 k-points): 20 s on 16 vCPUs (AMD EPYC).", "Together these used 8.8 vCPU-minutes."]}}